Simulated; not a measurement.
{"material": "monolayer GaSe on NiTe₂", "family": "contacts to monolayer semiconductors", "design": {"channel": "GaSe", "contact": "NiTe2", "face": null}, "system": "monolayer GaSe on NiTe₂", "channel": "GaSe", "contact": "NiTe₂", "contact_structure": "1T", "contact_face": "(0001)", "method": "One unstrained sheet on a slab of the contact, relaxed in r²SCAN+rVV10 by our DFT code, with 0.1 eV of Gaussian smearing, from a structure that the learned potential PET-MAD had chosen and relaxed. The free sheet's HSE06 band edges, with spin–orbit shifts from r²SCAN in VASP, are placed by the electrostatic potential at the sheet's innermost atoms. The values are the cells' weighted mean.", "check_against_measurements": {"summary": "Against published spectra of 18 monolayers on clean conductors (such as those of Bruix et al.), hole barriers were 0.20 eV off (root mean square, and 0.64 at worst), and the change from one channel to another 0.13 eV off, while three monolayer transistors' electron barriers (Xing et al. and Liu et al.) were 0.16 to 0.63 eV under the calculated ones. The change from one contact to another is much less sure: in those spectra it was 0.23 eV off, no better than predicting no change (0.20), and in devices, mostly of thicker flakes that were calculated as one sheet, it was 0.34 eV off against 0.42, a gain that rests on one laboratory's series, with only 5 of 14 large calculated changes measured at half their size or more. One more measured contact gave no result, as its relaxation didn't settle. A later comparison, with one spectrum each of MoSSe, WSSe, PtTe₂, phosphorene, arsenene and PbI₂ (such as that of Sakano et al.), was worse: their hole barriers were 0.38 eV off (0.73 for phosphorene), and a change of channel 0.41 eV, against 0.73 for predicting none. Beyond those, only the dichalcogenides of Mo and W, PtSe₂, InSe and GaSe were compared. The other properties, the metallic compounds and most of the other contacts weren't.", "properties": {"electron barrier": {"bar": "missed, with an error of 0.23 eV in a change of contact in spectra, against 0.20 for predicting no change, though it met the bar in devices and, over all the spectra, for a change of channel", "least_change_taken_as_resolved": "0.45 eV"}, "hole barrier": {"bar": "missed, with an error of 0.23 eV in a change of contact in spectra, against 0.20 for predicting no change, though it met the bar in devices and, over all the spectra, for a change of channel", "least_change_taken_as_resolved": "0.45 eV"}}, "failed": {"a barrier's change between two contacts, against spectra": "an error in a change of 0.23 eV, against a bar of 0.40 and 0.20 for predicting no change, though it beat that against devices"}}, "limits": "This is an ideal, clean and static contact to an undoped sheet, unlike a metal that is evaporated straight onto one. The free sheet's edges are moved rigidly, which leaves out the contact's screening of the gap and the mixing of their states. Barriers read from transistors can be far lower. Only pure Fe, Co and Ni have spin, and no charge density wave is looked for. The sheet can shift one thin slab's work function by up to about 0.3 eV.", "definitions": "The electron barrier is the sheet's conduction edge less the Fermi level, and the hole barrier the Fermi level less its valence edge. The spacing is between the two facing planes of atoms. The work of separation parts the two without letting either relax.", "free_sheet": {"structure": "GaSe type", "lattice_A": [3.75, 3.75], "ionisation_energy_eV": 6.312, "electron_affinity_eV": 3.324}, "values": {"electron_barrier_eV": 1.168, "hole_barrier_eV": 1.82, "work_function_of_slab_underside_eV": 4.657, "vacuum_level_change_on_adding_sheet_eV": -0.156, "rigid_work_of_separation_J_per_m2": 0.263, "spacing_between_outer_planes_A": 3.471}, "cells": [{"contact_thickness": "2 layers", "contact_strains": [-0.0261, -0.0261], "area_A2": 12.18, "weight": 0.344, "values": {"electron_barrier_eV": 1.202, "hole_barrier_eV": 1.786, "work_function_of_slab_underside_eV": 4.647, "vacuum_level_change_on_adding_sheet_eV": -0.112, "rigid_work_of_separation_J_per_m2": 0.302, "spacing_between_outer_planes_A": 3.309}, "largest_force_eV_per_A": 0.024, "structure_from_learned_potential": {"cell_A": [[3.75, 0.0, 0.0], [-1.875, 3.248, 0.0], [0.0, 0.0, 30.436]], "symbols": ["Ga", "Ga", "Se", "Se", "Te", "Ni", "Te", "Te", "Ni", "Te"], "positions_A": [[0.004, 2.169, 22.268], [0.011, 2.174, 19.825], [0.005, 4.335, 23.436], [0.012, 4.34, 18.657], [0.004, 0.006, 15.402], [1.88, 1.086, 14.02], [0.005, 2.17, 12.663], [0.0, 0.0, 9.745], [1.875, 1.083, 8.395], [0.0, 2.165, 7.0]]}, "structure_after_dft": {"cell_A": [[3.75, 0.0, 0.0], [-1.875, 3.248, 0.0], [0.0, 0.0, 30.436]], "symbols": ["Ga", "Ga", "Se", "Se", "Te", "Ni", "Te", "Te", "Ni", "Te"], "positions_A": [[0.006, 2.17, 22.235], [0.004, 2.17, 19.803], [0.006, 4.336, 23.396], [0.005, 4.335, 18.641], [-0.0, -0.001, 15.332], [1.875, 1.081, 13.96], [-0.001, 2.163, 12.639], [0.0, 0.0, 9.793], [1.875, 1.083, 8.465], [0.0, 2.165, 7.085]]}}, {"contact_thickness": "2 layers", "contact_strains": [0.0137, 0.0137], "area_A2": 158.34, "weight": 0.656, "values": {"electron_barrier_eV": 1.15, "hole_barrier_eV": 1.838, "work_function_of_slab_underside_eV": 4.662, "vacuum_level_change_on_adding_sheet_eV": -0.179, "rigid_work_of_separation_J_per_m2": 0.242, "spacing_between_outer_planes_A": 3.555}, "largest_force_eV_per_A": 0.004, "structure_from_learned_potential": {"cell_A": [[-3.75, 12.991, 0.0], [-9.376, -9.743, 0.0], [0.0, 0.0, 30.158]], "symbols": ["Ga", "Ga", "Se", "Se", "Ga", "Ga", "Se", "Se", "Ga", "Ga", "Se", "Se", "Ga", "Ga", "Se", "Se", "Ga", "Ga", "Se", "Se", "Ga", "Ga", "Se", "Se", "Ga", "Ga", "Se", "Se", "Ga", "Ga", "Se", "Se", "Ga", "Ga", "Se", "Se", "Ga", "Ga", "Se", "Se", "Ga", "Ga", "Se", "Se", "Ga", "Ga", "Se", "Se", "Ga", "Ga", "Se", "Se", "Te", "Te", "Te", "Te", "Te", "Te", "Te", "Te", "Te", "Te", "Te", "Te", "Ni", "Ni", "Ni", "Ni", "Ni", "Ni", "Ni", "Ni", "Ni", "Ni", "Ni", "Ni", "Te", "Te", "Te", "Te", "Te", "Te", "Te", "Te", "Te", "Te", "Te", "Te", "Te", "Te", "Te", "Te", "Te", "Te", "Te", "Te", "Te", "Te", "Te", "Te", "Ni", "Ni", "Ni", "Ni", "Ni", "Ni", "Ni", "Ni", "Ni", "Ni", "Ni", "Ni", "Te", "Te", "Te", "Te", "Te", "Te", "Te", "Te", "Te", "Te", "Te", "Te"], "positions_A": [[-11.868, 1.262, 22.002], [-11.856, 1.266, 19.561], [-11.869, 3.432, 23.155], [-11.845, 3.417, 18.366], [-13.744, 4.502, 21.97], [-13.74, 4.498, 19.52], [-13.756, 6.663, 23.148], [-13.763, 6.663, 18.351], [-15.634, 7.74, 21.978], [-15.645, 7.729, 19.532], [-15.638, 9.906, 23.156], [-15.652, 9.92, 18.406], [-9.989, 4.502, 21.98], [-9.976, 4.5, 19.532], [-9.998, 6.666, 23.151], [-10.0, 6.66, 18.352], [-11.878, 7.737, 21.981], [-11.883, 7.722, 19.534], [-11.869, 9.901, 23.158], [-11.892, 9.886, 18.373], [-13.75, 10.983, 22.006], [-13.754, 10.968, 19.566], [-13.74, 13.16, 23.157], [-13.736, 13.139, 18.416], [-8.131, 7.752, 21.976], [-8.137, 7.759, 19.528], [-8.123, 9.915, 23.149], [-8.124, 9.918, 18.348], [-10.002, 10.985, 21.976], [-10.005, 10.978, 19.527], [-9.986, 13.154, 23.14], [-9.995, 13.136, 18.348], [-11.862, 14.243, 21.986], [-11.844, 14.237, 19.541], [-11.868, 16.409, 23.152], [-11.862, 16.396, 18.352], [-4.389, 7.755, 22.0], [-4.4, 7.765, 19.558], [-4.379, 9.927, 23.156], [-4.359, 9.937, 18.398], [-6.256, 11.004, 21.977], [-6.26, 11.016, 19.529], [-6.25, 13.172, 23.136], [-6.234, 13.169, 18.338], [-8.124, 14.243, 21.954], [-8.12, 14.243, 19.501], [-8.135, 16.402, 23.138], [-8.14, 16.414, 18.337], [-10.004, 17.498, 21.971], [-10.002, 17.502, 19.52], [-10.013, 19.657, 23.155], [-10.01, 19.68, 18.359], [-0.036, 0.005, 14.92], [-1.845, 6.505, 14.892], [-2.806, 2.707, 14.937], [-3.766, -1.066, 14.932], [-4.684, -4.863, 14.946], [-4.699, 9.189, 14.897], [-5.604, 5.404, 14.928], [-6.56, 1.659, 14.926], [-7.487, -2.116, 14.915], [-8.432, -5.936, 14.94], [-9.392, 4.35, 14.94], [-10.33, 0.575, 14.886], [-2.204, 0.548, 13.625], [-4.056, 7.032, 13.619], [-4.989, 3.257, 13.628], [-5.938, -0.51, 13.623], [-6.873, -4.314, 13.651], [-3.144, -3.24, 13.635], [-7.81, 5.965, 13.655], [-8.751, 2.197, 13.628], [-9.679, -1.6, 13.611], [-1.238, 4.327, 13.631], [-7.822, -8.11, 13.647], [-3.147, 10.837, 13.614], [-1.588, -1.614, 12.356], [-3.422, 4.871, 12.357], [-4.376, 1.103, 12.35], [-5.325, -2.684, 12.369], [-6.251, -6.482, 12.389], [-6.256, 7.587, 12.373], [-7.178, 3.814, 12.37], [-8.121, 0.037, 12.354], [-9.055, -3.78, 12.368], [-0.628, 2.165, 12.365], [-10.948, 2.726, 12.366], [-2.503, 8.673, 12.352], [0.0, 0.0, 9.565], [-1.875, 6.496, 9.565], [-2.813, 2.706, 9.565], [-3.75, -1.083, 9.565], [-4.688, -4.872, 9.565], [-4.688, 9.202, 9.565], [-5.625, 5.413, 9.565], [-6.563, 1.624, 9.565], [-7.5, -2.165, 9.565], [-8.438, -5.954, 9.565], [-9.376, 4.33, 9.565], [-10.313, 0.541, 9.565], [-2.188, 0.541, 8.303], [-4.063, 7.037, 8.303], [-5.0, 3.248, 8.303], [-5.938, -0.541, 8.303], [-6.875, -4.33, 8.303], [-3.125, -3.248, 8.303], [-7.813, 5.954, 8.303], [-8.751, 2.165, 8.303], [-9.688, -1.624, 8.303], [-1.25, 4.33, 8.303], [-7.813, -8.12, 8.303], [-3.125, 10.826, 8.303], [-1.563, -1.624, 7.0], [-3.438, 4.872, 7.0], [-4.375, 1.083, 7.0], [-5.313, -2.706, 7.0], [-6.25, -6.496, 7.0], [-6.25, 7.578, 7.0], [-7.188, 3.789, 7.0], [-8.126, 0.0, 7.0], [-9.063, -3.789, 7.0], [-0.625, 2.165, 7.0], [-10.938, 2.706, 7.0], [-2.5, 8.661, 7.0]]}, "structure_after_dft": {"cell_A": [[-3.75, 12.991, 0.0], [-9.376, -9.743, 0.0], [0.0, 0.0, 30.158]], "symbols": ["Ga", "Ga", "Se", "Se", "Ga", "Ga", "Se", "Se", "Ga", "Ga", "Se", "Se", "Ga", "Ga", "Se", "Se", "Ga", "Ga", "Se", "Se", "Ga", "Ga", "Se", "Se", "Ga", "Ga", "Se", "Se", "Ga", "Ga", "Se", "Se", "Ga", "Ga", "Se", "Se", "Ga", "Ga", "Se", "Se", "Ga", "Ga", "Se", "Se", "Ga", "Ga", "Se", "Se", "Ga", "Ga", "Se", "Se", "Te", "Te", "Te", "Te", "Te", "Te", "Te", "Te", "Te", "Te", "Te", "Te", "Ni", "Ni", "Ni", "Ni", "Ni", "Ni", "Ni", "Ni", "Ni", "Ni", "Ni", "Ni", "Te", "Te", "Te", "Te", "Te", "Te", "Te", "Te", "Te", "Te", "Te", "Te", "Te", "Te", "Te", "Te", "Te", "Te", "Te", "Te", "Te", "Te", "Te", "Te", "Ni", "Ni", "Ni", "Ni", "Ni", "Ni", "Ni", "Ni", "Ni", "Ni", "Ni", "Ni", "Te", "Te", "Te", "Te", "Te", "Te", "Te", "Te", "Te", "Te", "Te", "Te"], "positions_A": [[-11.869, 1.256, 22.02], [-11.864, 1.262, 19.592], [-11.872, 3.428, 23.16], [-11.855, 3.414, 18.407], [-13.747, 4.498, 21.985], [-13.747, 4.497, 19.55], [-13.757, 6.659, 23.153], [-13.762, 6.664, 18.391], [-15.634, 7.74, 21.995], [-15.64, 7.733, 19.562], [-15.637, 9.902, 23.166], [-15.645, 9.919, 18.439], [-9.992, 4.501, 21.996], [-9.985, 4.501, 19.563], [-10.0, 6.662, 23.161], [-10.002, 6.66, 18.387], [-11.877, 7.734, 21.997], [-11.88, 7.726, 19.564], [-11.869, 9.898, 23.163], [-11.891, 9.893, 18.417], [-13.752, 10.984, 22.024], [-13.753, 10.977, 19.598], [-13.742, 13.158, 23.168], [-13.744, 13.144, 18.447], [-8.132, 7.748, 21.994], [-8.137, 7.753, 19.56], [-8.124, 9.912, 23.155], [-8.125, 9.913, 18.389], [-10.002, 10.985, 21.992], [-10.002, 10.982, 19.559], [-9.989, 13.152, 23.148], [-10.001, 13.14, 18.387], [-11.866, 14.239, 22.002], [-11.855, 14.237, 19.571], [-11.871, 16.406, 23.157], [-11.868, 16.397, 18.396], [-4.386, 7.751, 22.017], [-4.393, 7.757, 19.589], [-4.381, 9.922, 23.164], [-4.363, 9.927, 18.434], [-6.254, 11.0, 21.992], [-6.259, 11.01, 19.559], [-6.251, 13.167, 23.144], [-6.241, 13.164, 18.375], [-8.126, 14.24, 21.972], [-8.124, 14.24, 19.535], [-8.134, 16.399, 23.146], [-8.138, 16.411, 18.379], [-10.004, 17.493, 21.989], [-10.002, 17.495, 19.555], [-10.013, 19.652, 23.161], [-10.007, 19.671, 18.404], [-0.032, 0.001, 14.848], [-1.855, 6.5, 14.821], [-2.806, 2.705, 14.858], [-3.761, -1.067, 14.858], [-4.684, -4.862, 14.872], [-4.696, 9.192, 14.827], [-5.607, 5.402, 14.855], [-6.56, 1.65, 14.853], [-7.491, -2.124, 14.844], [-8.437, -5.94, 14.865], [-9.39, 4.341, 14.866], [-10.328, 0.563, 14.817], [-2.198, 0.548, 13.551], [-4.06, 7.035, 13.548], [-4.993, 3.255, 13.554], [-5.937, -0.518, 13.552], [-6.873, -4.316, 13.578], [-3.136, -3.239, 13.563], [-7.812, 5.963, 13.583], [-8.751, 2.188, 13.557], [-9.683, -1.607, 13.542], [-1.243, 4.33, 13.555], [-7.821, -8.11, 13.575], [-3.14, 10.836, 13.543], [-1.58, -1.615, 12.286], [-3.43, 4.871, 12.286], [-4.376, 1.096, 12.28], [-5.32, -2.692, 12.301], [-6.251, -6.486, 12.322], [-6.259, 7.585, 12.305], [-7.183, 3.808, 12.302], [-8.121, 0.024, 12.285], [-9.056, -3.784, 12.297], [-0.626, 2.166, 12.294], [-10.943, 2.724, 12.297], [-2.504, 8.669, 12.281], [0.0, 0.0, 9.598], [-1.875, 6.496, 9.598], [-2.813, 2.706, 9.598], [-3.75, -1.083, 9.598], [-4.688, -4.872, 9.598], [-4.688, 9.202, 9.598], [-5.625, 5.413, 9.598], [-6.563, 1.624, 9.598], [-7.5, -2.165, 9.598], [-8.438, -5.954, 9.598], [-9.376, 4.33, 9.598], [-10.313, 0.541, 9.598], [-2.188, 0.541, 8.335], [-4.063, 7.037, 8.335], [-5.0, 3.248, 8.335], [-5.938, -0.541, 8.335], [-6.875, -4.33, 8.335], [-3.125, -3.248, 8.335], [-7.813, 5.954, 8.335], [-8.751, 2.165, 8.335], [-9.688, -1.624, 8.335], [-1.25, 4.33, 8.335], [-7.813, -8.12, 8.335], [-3.125, 10.826, 8.335], [-1.563, -1.624, 7.038], [-3.438, 4.872, 7.038], [-4.375, 1.083, 7.038], [-5.313, -2.706, 7.038], [-6.25, -6.496, 7.038], [-6.25, 7.578, 7.038], [-7.188, 3.789, 7.038], [-8.126, 0.0, 7.038], [-9.063, -3.789, 7.038], [-0.625, 2.165, 7.038], [-10.938, 2.706, 7.038], [-2.5, 8.661, 7.038]]}}], "run_times": ["starting structure from the learned potential PET-MAD, 2 runs (10 to 124 atoms): 21 to 32 s each on 16 vCPUs (AMD EPYC, Intel Xeon).", "r²SCAN+rVV10 relaxation in our DFT code (10 atoms): 28 s on 16 vCPUs (AMD EPYC).", "r²SCAN+rVV10 single point in our DFT code (10 atoms): 27 s on 16 vCPUs (AMD EPYC).", "r²SCAN+rVV10 single points on the whole and its two parts in our DFT code (10 atoms): 18 s on 16 vCPUs (AMD EPYC).", "r²SCAN+rVV10 relaxation in our DFT code (124 atoms): 571 s on 60 vCPUs (AMD EPYC).", "r²SCAN+rVV10 single point in our DFT code (124 atoms): 275 s on 60 vCPUs (AMD EPYC).", "r²SCAN+rVV10 single points on the whole and its two parts in our DFT code (124 atoms): 241 s on 60 vCPUs (AMD EPYC)."]}